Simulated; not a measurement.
{"formula": "Cs4IrO4", "space_group": "C2/m", "property": "electric field gradients and quadrupole couplings", "method": {"name": "r²SCAN", "program": "our DFT code", "known_error": "These runs use our DFT code's usual PAW data, as the ground state did."}, "notes": ["The gradients are for atoms at rest. Vzz is the tensor's principal value of largest size. A coupling is the size of eQVzz/h, for the isotope's tabulated quadrupole moment Q (Stone, IAEA, INDC(NDS)-0833, 2021). A site's number counts its element's sites in the structure's order.", "Spin–orbit coupling is left out, which can move the gradients at and beside Ir. In our tests it moved some heavy elements' by next to nothing, and Bi's in Bi₂Se₃ by over half.", "The gradients are those of the magnetic state, whose order, uneven filling of the orbitals or slight distortion can give a site a gradient or an asymmetry that the structure's symmetry forbids. Where it makes a site's atoms differ, the largest is given. An NQR line leaves out the hyperfine field of that order, which would split it.", "The gradient at Ir depends on how its open d shell is filled, which spin–orbit coupling, left out here, can change. In our tests on four salts of Fe with nearly degenerate d orbitals, the splittings were mostly 1.6 to 3 times too large.", "The remaining notes are on the crystal's structure and ground state.", "The magnetic orders were compared without spin–orbit coupling, which is strong on Ir, and can change which is lowest.", "r²SCAN can choose the wrong magnetic order, or give one to a crystal that really has none."], "caution": "The crystal's structure or ground state is in some doubt; see the notes after the results.", "values": {"sites": {"Cs1": {"Vzz_1e21_V_per_m2": -14.9, "asymmetry": 0.75, "isotope": "133Cs", "quadrupole_coupling_size_MHz": 1.23, "highest_NQR_line_MHz": 0.248}, "Cs2": {"Vzz_1e21_V_per_m2": 16.0, "asymmetry": 0.47, "isotope": "133Cs", "quadrupole_coupling_size_MHz": 1.32, "highest_NQR_line_MHz": 0.277}, "Ir": {"Vzz_1e21_V_per_m2": 53.0, "asymmetry": 0.0, "Vzz_axis": "at 90° to its shortest bond (to O)", "isotope": "191Ir", "quadrupole_coupling_size_MHz": 1045, "highest_NQR_line_MHz": 523}, "O": {"Vzz_1e21_V_per_m2": -6.92, "asymmetry": 0.08, "isotope": "17O", "quadrupole_coupling_size_MHz": 4.28, "highest_NQR_line_MHz": 1.28}}}, "structure": {"cell": {"a": 10.432, "b": 6.727, "c": 6.739, "beta": 109.06}, "sites": [["Cs", "4i", 0.1907, 0, 0.5872], ["Cs", "4i", 0.3843, 0, 0.1559], ["Ir", "2a", 0, 0, 0], ["O", "8j", 0.108, 0.2014, 0.1797]], "relaxed_in": "r²SCAN", "starting_structure": "a calculated one from the Materials Project"}, "ground_state": {"method": "r²SCAN", "program": "our DFT code", "energy_above_hull_meV_per_atom": 0, "magnetic_order": "antiferromagnetic"}, "notes_on_the_results": {"notes": ["By Löwdin's projections in our DFT code, Ir's d orbitals hold 6.94 electrons, and dxy + dx²−y² − (dxz + dyz)/2 − dz² is −0.71, with z along the axis of Vzz. These counts move charge from anions to cations, so they compare only between sites with like neighbours, and to about 0.03 electron. A positive imbalance makes Vzz more positive, but uneven p orbitals, which aren't counted, often outweigh it.", "The gradient at Ir is less sure than the known error says.", "The remaining notes are on the crystal's structure and ground state.", "An estimate puts this formula's other structure higher. It rests on a stored DFT result in VASP's r²SCAN, shifted by a fit to the scale of our DFT code's r²SCAN. Only the shift depends on a structure that a learned potential relaxed.", "Without a U, the gap in r²SCAN of a compound with moments on an open d shell can be several times too narrow."]}, "run_times": {"this_property": ["Our DFT code, r²SCAN single point with electric field gradients (18 atoms, 90 k-points, spin-polarised): 64 s on 4 vCPUs (Intel Xeon).", "Our DFT code, r²SCAN single point (18 atoms, 90 k-points, spin-polarised): 25 s on 16 vCPUs (AMD EPYC).", "Together these used 11 vCPU-minutes."]}}